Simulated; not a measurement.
{"formula": "La2MgNi3Sn4", "space_group": "P-4m2", "property": "electric field gradients and quadrupole couplings", "method": {"name": "r²SCAN", "program": "our DFT code", "known_error": "In our tests on 74 crystals, 83 quadrupole couplings of various elements lay typically 10% from the measured ones, and within 25% four times in five, though small ones can be far off."}, "notes": ["The gradients are for atoms at rest. Vzz is the tensor's principal value of largest size. A coupling is the size of eQVzz/h, for the isotope's tabulated quadrupole moment Q (Stone, IAEA, INDC(NDS)-0833, 2021). A site's number counts its element's sites in the structure's order.", "Spin–orbit coupling is left out, which can move the gradients at and beside Sn. In our tests it moved some heavy elements' by next to nothing, and Bi's in Bi₂Se₃ by over half."], "caution": "Some of these results are doubtful; see the notes after them.", "values": {"sites": {"La": {"Vzz_1e21_V_per_m2": 5.88, "asymmetry": 0.1, "Vzz_axis": "along c", "isotope": "139La", "quadrupole_coupling_size_MHz": 29.3, "highest_NQR_line_MHz": 6.27}, "Mg": {"Vzz_1e21_V_per_m2": -0.61, "asymmetry": 0.0, "isotope": "25Mg", "quadrupole_coupling_size_MHz": 2.95, "highest_NQR_line_MHz": 0.884}, "Ni1": {"Vzz_1e21_V_per_m2": 0.15, "asymmetry": 0.0, "isotope": "61Ni", "quadrupole_coupling_size_MHz": 0.589, "highest_NQR_line_MHz": 0.295}, "Ni2": {"Vzz_1e21_V_per_m2": -1.7, "asymmetry": 0.07, "isotope": "61Ni", "quadrupole_coupling_size_MHz": 6.65, "highest_NQR_line_MHz": 3.33}, "Sn1": {"Vzz_1e21_V_per_m2": -13.5, "asymmetry": 0.0}, "Sn2": {"Vzz_1e21_V_per_m2": -13.8, "asymmetry": 0.0}, "Sn3": {"Vzz_1e21_V_per_m2": -3.18, "asymmetry": 0.09}}}, "structure": {"cell": {"a": 4.462, "c": 10.828}, "sites": [["La", "2g", 0, 0.5, 0.2584], ["Mg", "1a", 0, 0, 0], ["Ni", "1b", 0.5, 0.5, 0], ["Ni", "2g", 0, 0.5, 0.6188], ["Sn", "1c", 0.5, 0.5, 0.5], ["Sn", "1d", 0, 0, 0.5], ["Sn", "2g", 0, 0.5, 0.8528]], "relaxed_in": "r²SCAN", "starting_structure": "a calculated one from the Alexandria database"}, "ground_state": {"method": "r²SCAN", "program": "our DFT code", "energy_above_hull_meV_per_atom": 38, "magnetic_order": "none"}, "notes_on_the_results": {"notes": ["The gradient at Ni1 and Ni2 is less sure than the known error says. In our repeats of gradients over 0.3 × 10²¹ V/m² that passed our other checks, our DFT code's and VASP's sizes differed by over a quarter at 17 of 48 sites of Ni and 12 of 44 of Ir, against 4% of all others.", "At Mg, Ni1, Ni2, Sn1, Sn2 and Sn3, a coarser mesh of k-points may change the gradient by up to a quarter, or by 0.04 × 10²¹ V/m² where it is small."]}, "run_times": {"this_property": ["Our DFT code, r²SCAN single point with electric field gradients (10 atoms, 1,960 k-points): 40 s on 16 vCPUs (AMD EPYC).", "Our DFT code, r²SCAN single point with electric field gradients (10 atoms, 800 k-points): 61 s on 4 vCPUs (AMD EPYC).", "Together these used 15 vCPU-minutes."]}}